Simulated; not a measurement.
{"formula": "CoSb3(PO4)6", "space_group": "P1", "property": "Bader charges", "method": {"name": "r²SCAN+U (U = 2.3 eV on Co), with Bader's analysis of the density", "program": "our DFT code", "known_error": "In our tests on over 100 crystals, our DFT code's and VASP's mean charges of an element differed by 0.01 e in the median, and by about 0.3 e at most, in perchlorates, where our DFT code's match a calculation with all the electrons."}, "notes": ["Sites are numbered by element in the order of the structure's list, and are given only where an element's atoms differ by 0.05 e or more.", "A Bader charge is not an oxidation state: in a salt it's usually smaller, and in an alloy it also counts how the atoms share the space.", "Our own script averages the atoms' charges, and gives any maximum of the density on a bond between two like atoms of a non-metal or metalloid to those atoms.", "The values leave out spin–orbit coupling.", "The remaining notes are on the crystal's structure and ground state.", "In our tests on oxides, the gap in r²SCAN with a U missed measured ones by 0.5 eV on average, and was about as often too wide as too narrow.", "r²SCAN+U can choose the wrong magnetic order, or give one to a crystal that really has none.", "With a U, an order of the d orbitals can distort a crystal far more than it really does."], "caution": "The crystal's structure or ground state is in some doubt; see the notes after the results.", "structure": {"cell": {"a": 8.265, "b": 8.278, "c": 8.822, "alpha": 62.26, "beta": 62.41, "gamma": 60.1}, "sites": [["Co", "1a", 0, 0, 0], ["Sb", "1a", 0.2821, 0.2871, 0.1467], ["Sb", "1a", 0.4911, 0.4931, 0.5239], ["Sb", "1a", 0.7901, 0.7913, 0.6279], ["P", "1a", 0.1003, 0.3912, 0.8227], ["P", "1a", 0.1744, 0.8962, 0.3225], ["P", "1a", 0.39, 0.6865, 0.8244], ["P", "1a", 0.6044, 0.1767, 0.3237], ["P", "1a", 0.6834, 0.1034, 0.8255], ["P", "1a", 0.8945, 0.6049, 0.3224], ["O", "1a", 0.014, 0.2609, 0.8416], ["O", "1a", 0.0294, 0.3946, 0.3133], ["O", "1a", 0.1266, 0.3526, 0.0006], ["O", "1a", 0.1456, 0.9428, 0.1495], ["O", "1a", 0.2594, 0.885, 0.8424], ["O", "1a", 0.2615, 0.0317, 0.3073], ["O", "1a", 0.3027, 0.3602, 0.6757], ["O", "1a", 0.3185, 0.6826, 0.3728], ["O", "1a", 0.3521, 0.5205, 0.0003], ["O", "1a", 0.36, 0.6647, 0.6743], ["O", "1a", 0.3951, 0.2624, 0.3115], ["O", "1a", 0.5176, 0.1308, 0.0005], ["O", "1a", 0.6089, 0.6504, 0.7783], ["O", "1a", 0.6135, 0.982, 0.481], ["O", "1a", 0.6231, 0.3218, 0.374], ["O", "1a", 0.6531, 0.9644, 0.7778], ["O", "1a", 0.6638, 0.3028, 0.6756], ["O", "1a", 0.6802, 0.6245, 0.3726], ["O", "1a", 0.7565, 0.1493, 0.1517], ["O", "1a", 0.8808, 0.0187, 0.8486], ["O", "1a", 0.923, 0.6176, 0.4785], ["O", "1a", 0.9442, 0.7533, 0.1486], ["O", "1a", 0.967, 0.6109, 0.7743], ["O", "1a", 0.979, 0.9266, 0.4774]], "relaxed_in": "r²SCAN+U (U = 2.3 eV on Co)", "starting_structure": "a calculated one from the Alexandria database"}, "values": {"mean_charges_e": {"Co": 1.97, "Sb": 3.29, "P": 3.91, "O": -1.47}, "charges_of_unlike_sites_e": {"O1": -1.48, "O2": -1.45, "O3": -1.48, "O4": -1.48, "O5": -1.46, "O6": -1.46, "O7": -1.47, "O8": -1.47, "O9": -1.48, "O10": -1.47, "O11": -1.45, "O12": -1.49, "O13": -1.46, "O14": -1.47, "O15": -1.47, "O16": -1.46, "O17": -1.48, "O18": -1.47, "O19": -1.5, "O20": -1.44, "O21": -1.47, "O22": -1.51, "O23": -1.46, "O24": -1.47}, "mean_basin_volumes_Å3": {"Co": 7.2, "Sb": 8.5, "P": 2.8, "O": 15.7}}, "ground_state": {"method": "r²SCAN+U", "program": "our DFT code", "energy_above_hull_meV_per_atom": 0, "magnetic_order": "ferromagnetic", "kind_of_order_is_decided_in_this_method": false}, "notes_on_the_results": {"notes": ["The basins leave out 4% of the cell, where the density is under 0.001 electrons per bohr³.", "The remaining notes are on the crystal's structure and ground state.", "The crystal's structure is within 0.1 Å of space group R3.", "The crystal's relaxation began in space group R3 with 34 atoms in the primitive cell, and didn't keep that symmetry.", "The magnetic order is undecided, since the lowest states are too close to rank with confidence. The spins lie 8.3 Å or more apart and hardly couple, so they would be paramagnetic at all but the lowest temperatures."]}, "run_times": {"this_property": ["Our DFT code, r²SCAN+U single point with Bader charges (34 atoms, 108 k-points, spin-polarised): 2.7 min on 16 vCPUs (AMD EPYC)."]}}